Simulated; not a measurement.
{"formula": "Tl2GaCrF6", "space_group": "Pmmn", "property": "orbital make-up of the electronic states", "method": {"name": "r²SCAN+U (U = 1 eV on Cr), with Löwdin's projections of the states", "program": "our DFT code", "known_error": "In our tests on eleven compounds of Cr to Ni, VASP's U, which acts on other orbitals than our DFT code's, gave the d states 1 to 9 points more of the valence edge, in one made the lowest empty state another band's, and moved the d states' centre up by up to 0.4 eV and the anion's p down by up to 0.6 in the five where those were compared, while another choice of orbitals often changes a share by 10 to 60% of itself."}, "notes": ["Our DFT code projects the states on free atoms' orbitals, made orthogonal by Löwdin's method, and our own script averages over energy, so counts and shares are approximate.", "A shell's centre is the mean energy of the middle 80% of its filled states, over all its element's atoms, and its marks are the means around their 10% and 90% points. Its count includes its share of the bonds, so a formally empty shell has one too.", "What a shell has below the lowest energy that is counted, as in the 2s bands of N, O and F, is left out, so its count can be short.", "Energies are from the valence-band top, and states are counted down to −12 eV, or −17 for Tl 6s and Ga 4s. A shell may have gaps between its marks, so its centre is a mean and needn't be a level. Weight in a distant band can pull a mark far out, and the centre too.", "The U lowers the filled states of the shell that it acts on and raises the empty ones, so these figures depend on its size.", "The shares of the highest filled and the lowest empty state are means over any states that are degenerate with them. Those within 0.3 eV can differ, since a flatter band nearby can outweigh that state.", "The rest of the states lies in shells that aren't named, such as most elements' outer s, or in no orbital, as between the atoms. Most metals' empty p shells aren't projected on, so their neighbours' counts and shares take in part of that weight.", "These states are calculated without spin–orbit coupling, which would split Tl 6p.", "The remaining notes are on the crystal's structure and ground state.", "In our tests on five chlorides and bromides, the gap in r²SCAN with a U was up to 1.5 eV too narrow. We have tested no fluoride, whose gap may be several eV too narrow.", "With spin–orbit coupling a gap in r²SCAN+U is usually too narrow, so it needn't be nearer the real one than the gap without.", "r²SCAN+U can choose the wrong magnetic order, or give one to a crystal that really has none."], "caution": "The crystal's structure or ground state is in some doubt; see the notes after the results.", "structure": {"origin_choice": 2, "cell": {"a": 5.844, "b": 8.513, "c": 6.888}, "sites": [["Tl", "4e", 0.25, 0.0059, 0.2219], ["Ga", "2a", 0.25, 0.25, 0.7378], ["Cr", "2b", 0.25, 0.75, 0.6648], ["F", "4e", 0.25, 0.5252, 0.653], ["F", "4f", 0.5199, 0.25, 0.143], ["F", "4f", 0.5049, 0.25, 0.5284]], "relaxed_in": "r²SCAN+U (U = 1 eV on Cr)", "starting_structure": "a calculated one from the Alexandria database"}, "values": {"filled_shells": {"Tl 6s": {"electrons_per_atom": 1.8, "centre_eV": -3.52, "lower_mark_eV": -6.0, "upper_mark_eV": -2.0}, "Tl 6p": {"electrons_per_atom": 0.5, "centre_eV": -3.78, "lower_mark_eV": -5.8, "upper_mark_eV": -0.6}, "Ga 4s": {"electrons_per_atom": 1.6, "centre_eV": -1.8, "lower_mark_eV": -7.1, "upper_mark_eV": -0.1}, "Ga 4p": {"electrons_per_atom": 0.7, "centre_eV": -4.04, "lower_mark_eV": -6.3, "upper_mark_eV": -0.3}, "Cr 3d": {"electrons_per_atom": 3.9, "centre_eV": -2.65, "lower_mark_eV": -5.9, "upper_mark_eV": -0.7}, "F 2p": {"electrons_per_atom": 5.6, "centre_eV": -4.38, "lower_mark_eV": -6.0, "upper_mark_eV": -2.8}}, "shares_within_0.3_eV_of_the_valence_band_top_percent": {"Ga 4s": 54, "F 2p": 19, "Ga 4p": 8, "Tl 6s": 6, "Cr 3d": 6, "Tl 6p": 4, "the rest": 3}, "shares_within_0.3_eV_of_the_conduction_band_bottom_percent": {"Cr 3d": 43, "Tl 6p": 26, "Ga 4p": 12, "F 2p": 9, "Tl 6s": 1, "the rest": 9}, "shares_of_the_highest_filled_state_percent": {"Ga 4s": 57, "F 2p": 18, "Tl 6s": 9, "Ga 4p": 7, "Cr 3d": 5, "Tl 6p": 2, "the rest": 3}, "shares_of_the_lowest_empty_state_percent": {"Tl 6p": 41, "Cr 3d": 28, "Ga 4p": 15, "F 2p": 5, "the rest": 11}, "other_spins_edge_below_the_valence_band_top_eV": 0.04, "other_spins_edge_above_the_conduction_band_bottom_eV": 0.24, "top_and_bottom_have_opposite_spins": false}, "ground_state": {"method": "r²SCAN+U", "program": "our DFT code", "energy_above_hull_meV_per_atom": 79, "magnetic_order": "ferromagnetic", "kind_of_order_is_decided_in_this_method": false}, "notes_on_the_results": {"notes": ["The remaining notes are on the crystal's structure and ground state.", "The crystal's relaxation moved far from the starting structure.", "The magnetic order is undecided, since the lowest states are too close to rank with confidence.", "The gap depends on the order: in r²SCAN+U and on the same k-points, another state, with opposed spins and no net moment, has a gap that is 0.11 eV wider."]}, "run_times": {"this_property": ["Our DFT code, r²SCAN+U single point with density of states (20 atoms, 60 k-points, 560-point k-mesh for the density of states, spin-polarised): 99 s on 16 vCPUs (Intel Xeon)."]}}